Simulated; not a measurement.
{"formula": "Ni3CrS4", "space_group": "P-43m", "property": "relaxed structure and formation energy", "method": {"name": "r²SCAN", "program": "dft", "known_error": "On magnetic metals in our tests, it missed measured formation enthalpies by 0.08 eV per atom and volumes by 2% on average. Its competing phases and elements may have used any of our builds. Put on one zero, their energies agreed within 0.13 meV per atom in nine of ten, but about one magnetic run in fifty ended in another state."}, "notes": ["A learned potential took the relaxation's first steps, and DFT finished it. No distortion of lower symmetry was looked for, except any that an order of spins or orbitals brings, so the crystal may be unstable against one.", "The hull is built from a list of measured and predicted phases of these elements, in the same method. Most of those were relaxed by a learned potential and then loosely by DFT, which in a few left the potential's cell as it was.", "In our tests the cohesive energies of 22 transition metals missed by 0.4 eV per atom on average, and a compound carries its elements' errors in proportion.", "The states at the Fermi level are averaged over about 0.1 eV.", "Our list of phases has no other structure of this formula, so none was compared.", "Without a U, r²SCAN can turn an insulating sulfide or selenide with moments into a metal, as r²SCAN did GaV₄S₈ in our tests, though most such metals had no gap in HSE06 either.", "r²SCAN can give a metal moments that are too large, or that the real one lacks, and can choose the wrong order."], "structure": {"cell": {"a": 5.176}, "sites": [["Ni", "3c", 0, 0.5, 0.5], ["Cr", "1b", 0.5, 0.5, 0.5], ["S", "4e", 0.2597, 0.2597, 0.2597]], "relaxed_in": "r²SCAN", "before_relaxation": {"source": "a calculated one from the Open Quantum Materials Database", "space_group": "P-43m", "cell": {"a": 5.216}, "sites": [["Ni", "3c", 0, 0.5, 0.5], ["Cr", "1b", 0.5, 0.5, 0.5], ["S", "4e", 0.2604, 0.2604, 0.2604]]}}, "values": {"formation_energy_eV_per_atom": -0.578, "energy_above_hull_meV_per_atom": 73, "cohesive_energy_eV_per_atom": 4.24, "band_gap_eV": 0.0, "states_at_fermi_level_per_eV_per_atom": 0.71, "unenhanced_sommerfeld_coefficient_mJ_per_K2_per_mol_of_atoms": 1.67, "density_g_per_cm3": 4.27, "volume_Å3_per_atom": 17.33, "magnetic_order": "ferrimagnetic", "kind_of_order_is_decided_in_this_method": true, "net_moment_μB_per_formula_unit": 1.82, "dimensions_of_bonding": 3, "is_polar": false, "nearest_neighbours_Å": {"Cr–S": 2.15, "Ni–S": 2.21}, "neighbours": {"Ni": "4 S at 2.21 Å and 2 Cr at 2.59 Å [NiS₄ tetrahedron, angles 105 to 112°]", "Cr": "4 S at 2.15 Å and 6 Ni at 2.59 Å [CrS₄ tetrahedron]", "S": "1 Cr at 2.15 Å and 3 Ni at 2.21 Å"}, "shortest_distances_of_other_pairs_Å": {"Ni–Ni": 3.66}, "lowest_mixture_of_other_formulas": [{"formula": "NiCr2S4", "space_group": "I4_1md", "share_of_atoms": 0.438, "formation_energy_eV_per_atom": -0.9, "structure_is_from": "our own calculations"}, {"formula": "Ni3S2", "space_group": "R32", "share_of_atoms": 0.312, "formation_energy_eV_per_atom": -0.432, "structure_is_from": "the Materials Project"}, {"formula": "NiS", "space_group": "P6_3/mmc", "share_of_atoms": 0.25, "formation_energy_eV_per_atom": -0.486}], "energy_above_that_mixture_meV_per_atom": 73}, "notes_on_the_results": {"notes": ["Through its 4 S, Ni shares edges with 2 Cr, and corners with 8 Ni (Ni–S–Ni 112°). Through its 4 S, Cr shares edges with 6 Ni.", "The formation energy is relative to ferromagnetic fcc Ni, antiferromagnetic bcc Cr and orthorhombic S₈.", "The NiCr₂S₄ in the mixture lies 10 meV per atom below a measured form, which is in space group C2/m (COD 1008079).", "The relaxed crystal is itself among the listed phases, one from OQMD."]}, "run_times": {"relaxation_and_ground_state": ["The learned potential PET-OMat, first guess at the structure, which DFT may not use (8 atoms): 7 s on 4 vCPUs (AMD EPYC).", "r²SCAN single point, 12 runs: from 7 s (8 atoms, 256 k-points, light settings) to 50 s (8 atoms, 686 k-points, spin-polarised) on 4 vCPUs (Intel Xeon), summing to 5.7 min.", "r²SCAN single point, 6 runs (16 atoms, spin-polarised): from 7 s (128 k-points, light settings) to 56 s (300 k-points) on 16 vCPUs, summing to 3.0 min.", "r²SCAN relaxation, 2 runs (8 atoms, spin-polarised): 45 s (250 k-points, 5 steps) and 58 s (256 k-points, 6 steps) on 4 vCPUs (Intel Xeon).", "r²SCAN relaxation, 2 runs (16 atoms, spin-polarised): 60 s (128 k-points, 6 steps) and 84 s (432 k-points, 5 steps) on 16 vCPUs (Intel Xeon).", "r²SCAN single point (8 atoms, 256 k-points, spin-polarised, light settings): 2.6 min on 4 vCPUs (Intel Xeon).", "r²SCAN single point with band energies (8 atoms, 864 k-points, bands at 78 k-points, spin-polarised): 23 s on 16 vCPUs (Intel Xeon).", "r²SCAN single point with band energies (8 atoms, 864 k-points, bands at 17 k-points, spin-polarised): 54 s on 4 vCPUs (Intel Xeon).", "Together these used 2.3 vCPU-hours."]}}